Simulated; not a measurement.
{"formula": "KAu4Sn2", "space_group": "I-4c2", "property": "Mössbauer parameters", "of": {"nucleus": "119Sn"}, "method": {"name": "r²SCAN", "program": "dft", "known_error": "In our tests its isomer shifts missed 27 measured ones by 0.12 mm/s on average, and its splittings were typically a quarter off, and too large for tin(II)."}, "notes": ["The parameters are for atoms at rest. Velocities are for the γ ray of 23.87 keV. The splitting has the sign of eQVzz, for the excited level's tabulated quadrupole moment Q of −132 mb (Stone, IAEA, INDC(NDS)-0833, 2021).", "The isomer shift is against CaSnO₃ or SnO₂, from the density at the nucleus by a straight line that is fitted to the measured shifts of 27 sites. How well it ranks similar crystals hasn't been tested.", "Spin–orbit coupling is left out, which can move the gradients at and beside Au and Sn. In our tests it moved some heavy elements' by next to nothing, and Bi's in Bi₂Se₃ by over half."], "values": {"sites": {"Sn": {"isomer_shift_mm_per_s": 2.03, "quadrupole_splitting_mm_per_s": 1.33, "Vzz_1e21_V_per_m2": -16.0, "asymmetry": 0.19, "Vzz_axis": "along c (towards a neighbouring Au)"}}}, "structure": {"cell": {"a": 8.979, "c": 8.21}, "sites": [["K", "4a", 0, 0, 0.25], ["Au", "16i", 0.1411, 0.3395, 0.1659], ["Sn", "8h", 0.1436, 0.6436, 0]], "relaxed_in": "r²SCAN", "starting_structure": "a measured one from the Crystallography Open Database"}, "ground_state": {"method": "r²SCAN", "program": "dft", "energy_above_hull_meV_per_atom": 23, "magnetic_order": "none"}, "notes_on_the_results": {"notes": ["By Löwdin's projections, Sn's valence shell holds 1.64 s and 3.04 p electrons, of which the p orbital along the axis of Vzz holds 1.14 electrons, and the two across it 0.95 each on average. These counts move charge from anions to cations, so they compare only between sites with like neighbours, and to about 0.03 electron. In our tests an imbalance of under 0.2 electron followed the gradient poorly. In a few test crystals an s electron was worth about +3.6 mm/s of shift, and a p electron −0.4."]}, "run_times": {"this_property": ["r²SCAN single point with electric field gradients (14 atoms, 576 k-points): 22 s on 16 vCPUs (AMD EPYC).", "r²SCAN single point with electric field gradients (14 atoms, 256 k-points): 47 s on 4 vCPUs (AMD EPYC).", "r²SCAN single point (14 atoms, 256 k-points): 61 s on 4 vCPUs (AMD EPYC).", "Together these used 13 vCPU-minutes."]}}